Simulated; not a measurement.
{"formula": "Au4InSnBi2", "space_group": "Imma", "property": "optical response and colour of a metal", "method": {"name": "r²SCAN", "program": "dft", "known_error": "In our tests on 21 metals, its reflectance near 633 nm missed the measured one by 4 percentage points in the median, but by 19 to 28 in copper, TiN and AuAl₂, and in an earlier test by 38 in VN."}, "notes": ["The spectrum is that of independent particles, without local fields or spin–orbit coupling. The free electrons' damping isn't calculated, but taken as 0.1 eV. The transitions between bands are smeared by 0.1 eV, and their lifetimes, which would smooth peaks and dips, are left out.", "A reflectance is a flat surface's at normal incidence, and the colour is that of its mirror reflection in daylight. They and ε are means over polarisations. The film is free-standing and has that mean ε, and the sunlight is AM1.5G. The sphere is far smaller than the wavelength, and a value for a range is a mean over photon energy.", "r²SCAN puts the filled d bands of Au too high, so any transitions from them begin too low, in a true metal by some tenths of an eV.", "The lowest plasmon is taken as the first energy at which ε₁ rises through zero with an ε₂ under 2, or under 5 if that zero is sharp. The strongest peak of energy loss can lie far higher. Over 8 eV ε₁ often grazes zero, so the plasmon can be many eV wide, and another zero could have counted. Its energy hasn't been tested against measurement."], "values": {"unscreened_plasma_energy_of_free_electrons_eV": 7.39, "least_unscreened_plasma_energy_over_polarisations_eV": 7.18, "polarisation_of_plasmon_and_onset": "none, as they are those of the mean ε", "lowest_plasmon_eV": 9.79, "interband_onset_eV": null, "reflectance_percent": {"450 nm": 84, "550 nm": 82, "633 nm": 81, "650 nm": 81}, "permittivity_at_633_nm": {"ε1": -28, "ε2": 21}, "interband_ε2": {"0.5 eV": 135, "0.75 eV": 61, "1 eV": 38, "1.25 eV": 30, "1.5 eV": 29, "2 eV": 19, "3 eV": 5.8, "5 eV": 3.3}, "plasmonic_quality_−ε1/ε2_at_633_nm": 1.3, "colour_CIELAB": {"L*": 92, "a*": 0, "b*": -1, "C*": 1}, "sunlight_absorbed_by_an_opaque_piece_percent": 16, "daylight_through_a_10_nm_film_percent": 16, "width_of_hyperbolic_range_eV": 0.0, "absorption_of_a_small_sphere_in_water_um2_per_um3": {"400 to 700 nm": 7.3, "700 to 1350 nm": 1.8}, "mean_interband_ε2_from_800_to_2500_nm": 49}, "structure": {"cell": {"a": 8.037, "b": 8.307, "c": 11.573}, "sites": [["Au", "8h", 0, 0.011, 0.2438], ["Au", "8i", 0.2375, 0.25, 0.0051], ["In", "4c", 0.25, 0.25, 0.25], ["Sn", "4a", 0, 0, 0], ["Bi", "4b", 0, 0, 0.5], ["Bi", "4d", 0.25, 0.25, 0.75]], "relaxed_in": "r²SCAN", "starting_structure": "a calculated one from the Alexandria database"}, "ground_state": {"method": "r²SCAN", "program": "dft", "energy_above_hull_meV_per_atom": 55, "magnetic_order": "none"}, "notes_on_the_results": {"notes": ["The free electrons' plasma energy is 7.39 eV (7.6 along a, 7.2 along b and 7.4 along c). With the transitions between bands, the lowest plasmon lies at 9.79 eV, where the mean ε₁ rises through zero and ε₂, with the free electrons' part, is 1.1.", "Up to 8 eV, the mean ε₂ of the transitions between bands has a local peak of 3.4 at 5.0 eV. It is already over 1 at 0.3 eV, the lowest energy that is looked at, so no onset is given. A clear window, in which it stays under 1 just above the plasmon, is looked for only where the plasmon lies under 5 eV.", "At 633 nm, depending on the polarisation, it reflects 83% along a, 79% along b and 81% along c, a contrast of 3 points by the unrounded values.", "The absorption of a small sphere of it in water has no strong, clear peak between 0.5 and 5 eV, but rises to 157 μm² per μm³ by 5 eV. The sphere's plasmon needs ε₁ near −3.5 and a small ε₂."]}, "run_times": {"this_property": ["r²SCAN single point with independent-particle optics (16 atoms, 192 k-points, 96-point k-mesh for the optics, 243 bands, k·p interpolation between the k-points): 91 s on 16 vCPUs (Intel Xeon)."]}}